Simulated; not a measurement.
{"formula": "Pd8In2Ga", "space_group": "Immm", "property": "relaxed structure and formation energy", "method": {"name": "r²SCAN", "program": "dft", "known_error": "On alloys and other crystals with few anions or none in our tests, it missed measured formation enthalpies by 0.05 eV per atom and volumes by 1.5% on average. Its competing phases and elements may have used any of our builds. Put on one zero, their energies agreed within 0.13 meV per atom in nine of ten, but about one magnetic run in fifty ended in another state."}, "notes": ["A learned potential took the relaxation's first steps, and DFT finished it. No distortion of lower symmetry was looked for, except any that an order of spins or orbitals brings, so the crystal may be unstable against one.", "The hull is built from a list of measured and predicted phases of these elements, in the same method. Most of those were relaxed by a learned potential and then loosely by DFT, which in a few left the potential's cell as it was.", "In our tests the cohesive energies of 22 transition metals missed by 0.4 eV per atom on average, and a compound carries its elements' errors in proportion.", "The states at the Fermi level are averaged over about 0.1 eV.", "A label such as Pd1 counts that element's sites, in the structure's order.", "The formation energy is relative to fcc Pd (ferromagnetic in r²SCAN, unlike the real metal; the moments lower that metal by about 10 meV per Pd atom), tetragonal In and α-Ga.", "Our list of phases has no other structure of this formula, so none was compared."], "structure": {"cell": {"a": 4.515, "b": 5.925, "c": 13.305}, "sites": [["Pd", "4g", 0, 0.2548, 0], ["Pd", "4i", 0, 0, 0.1752], ["Pd", "8l", 0, 0.2402, 0.3579], ["In", "4j", 0.5, 0, 0.3171], ["Ga", "2b", 0, 0.5, 0.5]], "relaxed_in": "r²SCAN", "before_relaxation": {"source": "a calculated one from the Alexandria database", "space_group": "Immm", "cell": {"a": 4.552, "b": 5.987, "c": 13.439}, "sites": [["Pd", "4g", 0, 0.2561, 0], ["Pd", "4i", 0, 0, 0.1749], ["Pd", "8l", 0, 0.239, 0.3583], ["In", "4j", 0.5, 0, 0.316], ["Ga", "2b", 0, 0.5, 0.5]]}}, "values": {"formation_energy_eV_per_atom": -0.47, "energy_above_hull_meV_per_atom": 72, "cohesive_energy_eV_per_atom": 4.15, "band_gap_eV": 0.0, "states_at_fermi_level_per_eV_per_atom": 0.29, "unenhanced_sommerfeld_coefficient_mJ_per_K2_per_mol_of_atoms": 0.69, "density_g_per_cm3": 10.74, "volume_Å3_per_atom": 16.18, "magnetic_order": "none", "dimensions_of_bonding": 3, "is_polar": false, "nearest_neighbours_Å": {"Pd–Ga": 2.44, "Pd–In": 2.72, "Pd–Pd": 2.77}, "neighbours": {"Pd1": "2 Ga at 2.72 Å, 8 Pd at 2.78 to 3.02 Å and 2 In at 2.83 Å", "Pd2": "8 Pd (4 at 2.77, 2 at 2.78 and 2 at 2.82 Å) and 4 In (2 at 2.94 and 2 at 2.96 Å)", "Pd3": "1 Ga at 2.44 Å, 3 In (2 at 2.72 and 1 at 2.79 Å) and 7 Pd at 2.77 to 3.08 Å", "In": "12 Pd at 2.72 to 2.96 Å [anticuboctahedron]", "Ga": "8 Pd (4 at 2.44 and 4 at 2.72 Å) [cube]"}, "lowest_mixture_of_other_formulas": [{"formula": "Pd3In", "space_group": "I4/mmm", "share_of_atoms": 0.727, "formation_energy_eV_per_atom": -0.503, "structure_is_from": "the Materials Project"}, {"formula": "Pd2Ga", "space_group": "Pnma", "share_of_atoms": 0.273, "formation_energy_eV_per_atom": -0.645, "structure_is_from": "the Materials Project"}], "energy_above_that_mixture_meV_per_atom": 72}, "notes_on_the_results": {"notes": ["No lower state came from starting with parallel spins."]}, "run_times": {"relaxation_and_ground_state": ["The learned potential PET-MAD, first guess at the structure, which DFT may not use (11 atoms): 19 s on 4 vCPUs (AMD EPYC).", "r²SCAN single point, 5 runs (11 atoms): from 13 s (48 k-points, spin-polarised) to 30 s (480 k-points) on 4 vCPUs, summing to 87 s.", "r²SCAN relaxation (11 atoms, 240 k-points, 5 steps): 12 s on 16 vCPUs (AMD EPYC).", "r²SCAN single point with band energies (11 atoms, 243 k-points, bands at 220 k-points): 12 s on 16 vCPUs (AMD EPYC).", "Together these used 13 vCPU-minutes."]}}